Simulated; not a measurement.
{"formula": "YGaAl", "space_group": "C2/m", "property": "orbital make-up of the electronic states", "method": {"name": "r²SCAN, with Löwdin's projections of the states", "program": "our DFT code", "known_error": "In our tests on 61 crystals, our DFT code and VASP agreed within 0.05 eV on a centre and 1 point on a share nine times in ten, but another choice of orbitals often changes a share by 10 to 60% of itself, and typically moves a centre by 0.1 eV, or by 0.3 for an early metal's d and 0.7 for a metal's p."}, "notes": ["Our DFT code projects the states on free atoms' orbitals, made orthogonal by Löwdin's method, and our own script averages over energy, so counts and shares are approximate.", "A shell's centre is the mean energy of the middle 80% of its filled states, over all its element's atoms, and its marks are the means around their 10% and 90% points. Its count includes its share of the bonds, so a formally empty shell has one too.", "Energies are from the Fermi level, and states are counted down to −17 eV. A shell may have gaps between its marks, so its centre is a mean and needn't be a level. Weight in a distant band can pull a mark far out, and the centre too.", "Densities of states are of both spins, and are converged to about 5%, except beside narrow peaks and in dips. Those at the Fermi level are averaged over about 0.1 eV, so beside a steep edge they take in its tail.", "The rest of the states lies in shells that aren't named, such as most elements' outer s, or in no orbital, as between the atoms. Most metals' empty p shells aren't projected on, so their neighbours' counts and shares take in part of that weight.", "The d shell of Y is wide enough to take in part of the neighbours' states, so its weight in the filled states and at the Fermi level can be too high."], "caution": "The crystal's structure or ground state is in some doubt; see the notes after the results.", "structure": {"cell": {"a": 10.636, "b": 4.262, "c": 7.055, "beta": 129.62}, "sites": [["Y", "4i", 0.0604, 0, 0.314], ["Ga", "4i", 0.338, 0, 0.2924], ["Al", "4i", 0.3362, 0, 0.901]], "relaxed_in": "r²SCAN", "starting_structure": "a calculated one from the Alexandria database"}, "values": {"filled_shells": {"Y 4d": {"electrons_per_atom": 2.2, "centre_eV": -1.95, "lower_mark_eV": -6.2, "upper_mark_eV": -0.2}, "Ga 4s": {"electrons_per_atom": 1.0, "centre_eV": -6.81, "lower_mark_eV": -9.0, "upper_mark_eV": -2.7}, "Ga 4p": {"electrons_per_atom": 2.3, "centre_eV": -2.8, "lower_mark_eV": -6.5, "upper_mark_eV": -0.8}, "Al 3p": {"electrons_per_atom": 2.1, "centre_eV": -3.02, "lower_mark_eV": -7.4, "upper_mark_eV": -0.7}}, "states_at_the_fermi_level_per_eV_per_atom": 0.5, "mean_states_per_eV_per_atom_in_ranges_from_the_fermi_level": {"−1.5 to 0 eV": 0.51, "−0.3 to 0 eV": 0.6, "0 to 0.3 eV": 0.46, "0 to 1.5 eV": 0.39}, "shares_at_the_fermi_level_percent": {"Y 4d": 61, "Al 3p": 16, "Ga 4p": 16, "Ga 4s": 2, "the rest": 6}, "states_at_the_fermi_level_per_eV_per_atom_of_its_element": {"Y 4d": 0.92, "Ga 4s": 0.026, "Ga 4p": 0.24, "Al 3p": 0.24}}, "ground_state": {"method": "r²SCAN", "program": "our DFT code", "energy_above_hull_meV_per_atom": 34, "magnetic_order": "none"}, "notes_on_the_results": {"notes": ["Within 1.5 eV of the Fermi level the density of states, per eV and atom and averaged over about 0.1 eV, is highest (0.62) at −0.15 eV. Within 1.5 eV of the Fermi level it is lowest (0.27) at +0.85 eV.", "The remaining notes are on the crystal's structure and ground state.", "Another structure of this formula, one built by analogy with a form of TmGaAl, in space group P-6m2, lies 15 meV per atom below the crystal."]}, "run_times": {"this_property": ["Our DFT code, r²SCAN single point with density of states (6 atoms, 9×9×9 k-mesh, 17×17×17 k-mesh for the density of states): 34 s on 16 vCPUs (AMD EPYC)."]}}